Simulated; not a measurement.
{"formula": "Sr2MnWO6", "space_group": "P2_1/c", "property": "magnetic ground state among collinear orders", "method": {"name": "r²SCAN+U (U = 1.7 eV on Mn and 3 eV on W)", "program": "dft", "known_error": "On oxides and halides with a U in our tests, it told rightly whether a magnet has a net moment or is an antiferromagnet in 158 of 184, missed measured ordered moments by 0.3 μB on average, and gave an order to 10 of 11 that really have none."}, "notes": ["The moments are spins alone, and a site's is that within a sphere whose radius is about 0.4 of its atom's shortest bond.", "The values with spin–orbit coupling rest on a further run, with no atom moved and the spins started along c. All the others leave it out.", "In our tests on oxides of divalent Mn or Ni, the gap in r²SCAN with a U was mostly too narrow, by up to 1.8 eV."], "caution": "Some of these results are doubtful; see the notes after them.", "structure": {"cell": {"a": 5.679, "b": 5.694, "c": 9.819, "beta": 125.24}, "sites": [["Sr", "4e", 0.2543, 0.028, 0.7495], ["Mn", "2a", 0, 0, 0], ["W", "2d", 0.5, 0, 0.5], ["O", "4e", 0.2006, 0.0134, 0.2649], ["O", "4e", 0.2664, 0.7039, 0.0326], ["O", "4e", 0.3334, 0.2321, 0.0347]], "relaxed_in": "r²SCAN+U (U = 1.7 eV on Mn and 3 eV on W)", "starting_structure": "a measured one from the Crystallography Open Database"}, "values": {"magnetic_order": "antiferromagnetic", "kind_of_order_is_decided_in_this_method": true, "net_moment_μB_per_formula_unit": 0.0, "site_moments_μB": {"Mn": [4.2, -4.2]}, "with_spin_orbit": {"sizes_of_spin_moments_μB": {"Mn": 4.2}}, "without_it_on_the_same_k_points": {"sizes_of_spin_moments_μB": {"Mn": 4.2}}, "list_of_orders": [{"order": "the ground state's order (spins opposed in half of the Mn–Mn pairs at 5.68 Å)", "energy_meV_per_magnetic_atom": -9.3}, {"order": "spins opposed in 2/3 of the Mn–Mn pairs at 5.68 Å", "energy_meV_per_magnetic_atom": -6.7}, {"order": "spins opposed in 1/3 of the Mn–Mn pairs at 5.68 Å", "energy_meV_per_magnetic_atom": -4.9}, {"order": "parallel spins", "energy_meV_per_magnetic_atom": 0}]}, "measured": ["The measured magnetic order is antiferromagnetic, at 10 K, by neutron diffraction, on a polycrystal (Azad et al., Journal of Magnetism and Magnetic Materials, 2001).", "A real order can be non-collinear, or repeat over a longer distance than any of the few arrangements that are calculated."], "ground_state": {"method": "r²SCAN+U", "program": "dft", "energy_above_hull_meV_per_atom": 0}, "notes_on_the_results": {"notes": ["By their coarse meshes of k-points, the list's energies can be several meV off.", "Spins are opposed in half of the Mn–Mn pairs at 5.68 Å and in all at 8.02 Å. The spins form alternating (100) layers, 4.6 Å apart.", "This is the lowest state found from eight collinear starts. The list's distances and energies, per Mn, are from rougher runs with fewer k-points, on the structure relaxed from parallel spins. With the full k-points, and relaxed only where that promised a gain, this state lies 9.2 meV per Mn below parallel spins. In rougher runs, whose k-points may differ, another magnetic order has nearly the lowest one's energy, and a gap in r²SCAN+U that is about 0.4 eV narrower."]}}